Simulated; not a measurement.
{"formula": "Na2PdIrF8", "space_group": "P-1", "property": "magnetic ground state among collinear orders", "method": {"name": "r²SCAN", "program": "The DFT code, and the DFT code for spin–orbit coupling, in r²SCAN's locally collinear form", "known_error": "On insulators without a U in our tests, it told rightly whether a magnet has a net moment or is an antiferromagnet in 124 of 135, missed measured ordered moments by 0.4 μB on average, and gave an order to 9 of 22 that really have none. Its competing phases and elements may have used any of our builds. Put on one zero, their energies agreed within 0.13 meV per atom in nine of ten, but about one magnetic run in fifty ended in another state."}, "notes": ["The moments are spins alone, and a site's is that within a sphere whose radius is about 0.4 of its atom's shortest bond. That holds only a third to three quarters of a 4d or 5d ion's spin.", "A label such as F2 counts that element's sites, in the structure's order.", "The values with spin–orbit coupling rest on a further run, with no atom moved and the spins started along c. All the others leave it out.", "The magnetic orders were compared without spin–orbit coupling, which is strong on Ir, and can change which is lowest."], "caution": "Some of these results are doubtful; see the notes after them.", "values": {"magnetic_order": "ferromagnetic", "kind_of_order_is_decided_in_this_method": false, "net_moment_μB_per_formula_unit": 1.0, "magnetisation_T": 0.07, "site_moments_μB": {"Ir": 0.5, "F2": 0.07, "F3": 0.06}, "with_spin_orbit": {"sizes_of_spin_moments_μB": {"Ir": 0.31}, "net_spin_moment_μB_per_formula_unit": 0.61}, "without_it_on_the_same_k_points": {"sizes_of_spin_moments_μB": {"Ir": 0.51}, "net_spin_moment_μB_per_formula_unit": 1.0}, "list_of_orders": [{"order": "spins opposed in none of the Ir–Ir pairs at 4.91 Å and all at 7.00 Å", "energy_meV_per_magnetic_atom": 0.0}, {"order": "parallel spins", "energy_meV_per_magnetic_atom": 0}, {"order": "spins opposed in half of the Ir–Ir pairs at 4.91 Å and all at 7.00 Å", "energy_meV_per_magnetic_atom": 0.0}, {"order": "spins opposed in half of the Ir–Ir pairs at 4.91 Å and none at 7.00 Å", "energy_meV_per_magnetic_atom": 0.1}, {"order": "spins opposed in all of the Ir–Ir pairs at 4.91 Å and all at 7.00 Å", "energy_meV_per_magnetic_atom": 0.2}]}, "structure": {"cell": {"a": 4.899, "b": 4.912, "c": 6.998, "alpha": 87.27, "beta": 85.86, "gamma": 86.47}, "sites": [["Na", "2i", 0.4825, 0.4729, 0.7564], ["Pd", "1a", 0, 0, 0], ["Ir", "1b", 0, 0, 0.5], ["F", "2i", 0.1585, 0.1317, 0.7313], ["F", "2i", 0.2561, 0.1646, 0.3178], ["F", "2i", 0.2454, 0.6786, 0.5088], ["F", "2i", 0.2745, 0.6965, 0.0026]], "relaxed_in": "r²SCAN", "starting_structure": "a calculated one from the Alexandria database"}, "ground_state": {"method": "r²SCAN", "program": "The DFT code, and the DFT code for spin–orbit coupling, in r²SCAN's locally collinear form", "energy_above_hull_meV_per_atom": 36}, "notes_on_the_results": {"notes": ["By their coarse meshes of k-points, the list's energies can be several meV off.", "The lowest orders that were compared lie within 1 meV per magnetic atom of each other, so in this method the crystal would order only below about 10 K, if at all, unless other pairs of spins couple more strongly.", "The magnetic order is undecided, since the lowest states are too close to rank with confidence. One of them has opposed spins and no net moment, and the values are for another.", "This is the lowest state found from nine collinear starts. The list's distances and energies, per Ir, are from rougher runs with fewer k-points, on the structure relaxed from parallel spins. With the full k-points, and relaxed only where that promised a gain, the best other state lies within 0.1 meV per Ir of it. The list leaves out further states, from +0.2 up.", "Without a U, the gap in r²SCAN of a compound with moments on an open d shell can be several times too narrow.", "The two runs' gaps are 0.57 eV with the coupling and 0.55 eV without it, and the gap that is given adds that change to the ground state's own. The spins' common axis was held where it started, and another may be lower in energy.", "With spin–orbit coupling, Ir's spin density can point many ways within each atom, and r²SCAN has no unique form for that. The run with it takes the locally collinear form, which follows the spin's direction at each point. The gap and Ir's spin can depend strongly on that choice, and on the code. The projected form, which is the DFT code's default and takes only the spin along one axis, tends to give narrower gaps, and the multicollinear form wider ones. None is known to be the most accurate.", "The integral of the spin density's size, whatever its direction, is 1.11 μB per formula unit with the coupling and 1.10 without it."]}}